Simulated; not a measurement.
{"formula": "Cu12Sb3AsS16", "space_group": "Amm2", "property": "orbital make-up of the electronic states", "method": {"name": "r²SCAN, with Löwdin's projections of the states", "program": "our DFT code", "known_error": "In our tests on 61 crystals, our DFT code and VASP agreed within 0.05 eV on a centre and 1 point on a share nine times in ten, but another choice of orbitals often changes a share by 10 to 60% of itself, and typically moves a centre by 0.1 eV, or by 0.3 for an early metal's d and 0.7 for a metal's p."}, "notes": ["Our DFT code projects the states on free atoms' orbitals, made orthogonal by Löwdin's method, and our own script averages over energy, so counts and shares are approximate.", "A shell's centre is the mean energy of the middle 80% of its filled states, over all its element's atoms, and its marks are the means around their 10% and 90% points. Its count includes its share of the bonds, so a formally empty shell has one too.", "Energies are from the Fermi level, and states are counted down to −12 eV, or −17 for Sb 5s, Sb 5p, As 4s, As 4p and S 3p. A shell may have gaps between its marks, so its centre is a mean and needn't be a level. Weight in a distant band can pull a mark far out, and the centre too.", "Densities of states are of both spins, and are converged to about 5%, except beside narrow peaks and in dips. Those at the Fermi level are averaged over about 0.1 eV, so beside a steep edge they take in its tail.", "The rest of the states lies in shells that aren't named, such as most elements' outer s, or in no orbital, as between the atoms. Most metals' empty p shells aren't projected on, so their neighbours' counts and shares take in part of that weight.", "These states are calculated without spin–orbit coupling, which would split Sb 5p.", "The remaining notes are on the crystal's structure and ground state.", "r²SCAN puts Cu's and Ag's filled d levels too high, so such a compound's gap is typically 0.6 to 1.1 eV too narrow, and can close."], "values": {"filled_shells": {"Cu 3d": {"electrons_per_atom": 9.7, "centre_eV": -2.32, "lower_mark_eV": -4.4, "upper_mark_eV": -1.1}, "Sb 5s": {"electrons_per_atom": 1.5, "centre_eV": -11.08, "lower_mark_eV": -15.5, "upper_mark_eV": -4.9}, "Sb 5p": {"electrons_per_atom": 2.5, "centre_eV": null, "lower_mark_eV": null, "upper_mark_eV": -1.9}, "As 4s": {"electrons_per_atom": 1.6, "centre_eV": -13.04, "lower_mark_eV": -16.3, "upper_mark_eV": -6.1}, "As 4p": {"electrons_per_atom": 2.7, "centre_eV": null, "lower_mark_eV": null, "upper_mark_eV": -2.3}, "S 3p": {"electrons_per_atom": 4.8, "centre_eV": -4.44, "lower_mark_eV": -6.7, "upper_mark_eV": -1.0}}, "states_at_the_fermi_level_per_eV_per_atom": 0.093, "mean_states_per_eV_per_atom_in_ranges_from_the_fermi_level": {"−1.5 to 0 eV": 0.75, "−0.3 to 0 eV": 0.21, "0 to 0.3 eV": 0.097, "0 to 1.5 eV": 0.17}, "shares_at_the_fermi_level_percent": {"S 3p": 51, "Cu 3d": 37, "Sb 5s": 5, "As 4s": 2, "Sb 5p": 1, "the rest": 5}, "states_at_the_fermi_level_per_eV_per_atom_of_its_element": {"Cu 3d": 0.091, "Sb 5s": 0.049, "Sb 5p": 0.007, "As 4s": 0.049, "As 4p": 0.006, "S 3p": 0.096}}, "structure": {"cell": {"a": 15.115, "b": 7.553, "c": 10.681}, "sites": [["Cu", "2a", 0, 0, 0.0002], ["Cu", "2b", 0.5, 0, 0], ["Cu", "4c", 0.2559, 0, 0.4985], ["Cu", "8f", 0.1261, 0.2489, 0.2496], ["Cu", "8f", 0.379, 0.2481, 0.2489], ["Sb", "2a", 0, 0, 0.4998], ["Sb", "4c", 0.2506, 0, 0.9996], ["As", "2b", 0.5, 0, 0.4979], ["S", "4c", 0.1194, 0, 0.8684], ["S", "4c", 0.1332, 0, 0.37], ["S", "4c", 0.3783, 0, 0.3711], ["S", "4c", 0.3809, 0, 0.8673], ["S", "4d", 0, 0.2384, 0.1327], ["S", "4e", 0.5, 0.2515, 0.1215], ["S", "8f", 0.2521, 0.2392, 0.6321]], "relaxed_in": "r²SCAN", "starting_structure": "a calculated one from the Materials Project"}, "ground_state": {"method": "r²SCAN", "program": "our DFT code", "energy_above_hull_meV_per_atom": 19, "magnetic_order": "none"}, "notes_on_the_results": {"notes": ["Part of Sb 5p lies far down, among the s bands, which pull its lower mark down to −14.3 eV, and can pull its centre too, which comes out at −6.63 eV, so neither is given as a value.", "Part of As 4p lies far down, among the s bands, which pull its lower mark down to −14.4 eV, and can pull its centre too, which comes out at −7.06 eV, so neither is given as a value.", "Within 1.5 eV of the Fermi level the density of states, per eV and atom and averaged over about 0.1 eV, is highest (1.25) at −1.30 eV. It stays above half of that from −2.68 to −0.43 eV. Unaveraged, it is under 0.002, as in a gap or a very light band, from about +0.98 to +1.53 eV."]}, "run_times": {"this_property": ["Our DFT code, r²SCAN single point with density of states (32 atoms, 108 k-points, 605-point k-mesh for the density of states): 3.5 min on 16 vCPUs (AMD EPYC)."]}}